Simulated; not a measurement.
{"defect": "one of the stack's own Si–Si bonds", "passivant": "Cl", "place": "1.6 Å into the Si₀.₇₅Ge₀.₂₅ from interface 1, strained Si₀.₇₅Ge₀.₂₅(001) under SiO₂", "stack": "SiO₂ on strained Si₀.₇₅Ge₀.₂₅(001)", "series": ["the passivants of one bond (at Si89–Si104, one of the stack's own Si–Si bonds) in a stack of SiO₂ on strained Si₀.₇₅Ge₀.₂₅(001), by the passivant"], "model": "The clean cell has 208 atoms and is 10.9 × 10.9 Å in the plane. It repeats 18 Å of Si₀.₇₅Ge₀.₂₅ and 12 Å of amorphous SiO₂, with no vacuum. In the plane the Si₀.₇₅Ge₀.₂₅ has r²SCAN's lattice constant of Si (a = 5.444 Å). The alloy is ordered, but its atoms that bond to the film's anions are all Si, and so are those that bear H. Its band edges are those of a 16-atom cell of another order, which in r²SCAN lay within 0.06 eV (about 10% of the gap) of the mean of six random 64-atom ones. The film is one small, fully bonded network of about 2.2 g/cm³, which stands in for the glass. The channel's atoms with one, two and three bonds to O number 2, 5 and 2 at interface 1, and 2, 5 and 0 at interface 2. The cell has the bonds of a model of SiO₂ on Si(001). That is one of 48 networks that were annealed by switching bonds under a model of springs, with six H atoms on chosen sorts of site. The learned potential PET-MAD relaxed the lowest, and r²SCAN chose among eight for a low energy, a clean gap, a small field in the channel and a usual density. The cell was aged until 47 anneals and pushes with PET-MAD proposed nothing that r²SCAN put 0.01 eV lower. r²SCAN then relaxed its atoms and its period. A real interface has many local structures, and this is only one. The disorder of so small a cell leaves a built-in field of about 0.5 V/nm in the film, in HSE06, which shifts its levels with depth. The alloy's order has two planes of pure Si and two of half Ge in turn, which a trend with depth will follow. The three planes beside interface 2 have no Ge.", "method": "Plane-wave PAW DFT in our DFT code, with waves that fade out about a cutoff of 510 eV and end at 561, the one k-point (¼, ¼, ¼) and 0.01 eV of Gaussian smearing. The meta-GGA r²SCAN and the screened hybrid HSE06 each relaxed all the atoms, at a fixed lattice. The learned potential PET-MAD, which knows no charge, relaxed 44 starts of the bare defect and 84 with the passivant, and proposed their forms. Rough neutral single points, and then the relaxed states' orbitals, suggested which charges could be stable with the Fermi level between about -1.6 and 2.5 eV on HSE06's scale below. No charge past ±4 was tried, nor past ±2 in a cell that differs from the clean one only by an O atom or an added H. r²SCAN relaxed the likeliest forms, and any that were built by rule, with the charge +2, +1 or 0 when bare and +1, 0 or −1 with the passivant. In each charge that the bare defect or the passivated one held, it also relaxed any new form among the lowest two that another learned potential found from those forms and 32 or more distortions. For the bare and the passivated defect that search had two rounds, whose starts and forms are counted together, repeats included. The second had more and other distortions, and handed up to twice as many forms to r²SCAN. HSE06 relaxed the lowest of them, and further starts. Each charge's lowest state was then solved again with a free spin and a search for lower electronic states. A charge counts only if it stays at the defect, and its periodic images are removed by this study's own solution of Komsa and Pasquarello's model for layered dielectrics. The single points are only of the charges that HSE06 holds. So small a cell can't show a shallow level. A layer's band edges are calculated apart, in the same functional on a k-mesh, and lined up by the potential at its inner atoms. They are the bulk material's, and lack a thin layer's confinement, though a monolayer's are those of the lone sheet. A crystal's have r²SCAN's shift from spin–orbit coupling, which nothing else has, and a glass's lie in the tails of its bands. No energy has vibrations or temperature.", "known_errors": "Against 10 measured activation energies of H₂'s reaction with dangling bonds and of the H's loss, with zero-point terms, HSE06 was 0.35 eV off on average (16% of their size). That missed our marks, but beat predicting no change between like cases. The others' mean misses were: HISS 0.36 eV (17%), r²SCAN 0.39 eV (18%). At the Si and Ge of a channel, its barriers counted from H₂ in the gas were on average 0.33 eV too low (21%), and its energies to free an H atom 0.48 eV too high (18%). Some of the measured barriers count from H₂ dissolved in the oxide, which could move that first error by 0.1 eV (6%) either way. Those are all in Si, SiGe, SiC or SiO₂, and no other material's, passivant's or step's energy was checked. r²SCAN's anharmonic X–H stretches were on average 2.6% from 12 measured ones, some of them on free surfaces. That failed our check, as it did no better between like cases than predicting no change. Against 10 measured levels of dangling bonds at Si and SiC under SiO₂, HSE06 was 0.58 eV off on average (28% of the gap). That failed our check, as it did no better between like cases than predicting no change. On Si its +1/0 levels were on average 0.31 eV too low (28%), and its 0/−1 levels 0.13 eV too high (12%). On SiC those of a C adatom over a second-layer C, which may not be the measured centre, were 2.01 eV too high (62%). Against 46 measured levels of main-group defects in bulk crystals, placed in the middle of such stacks' channels, HSE06 gave a value for 43, and was 0.13 eV off on average (7% of the gap). That missed our marks, but beat predicting no change between like cases. Against 24 measured levels of transition metals placed likewise, HSE06 was 0.18 eV off on average (13% of the gap). That passed our check. Against 9 measured levels in insulators, which are less surely assigned, HSE06 gave a value for 7, and was 0.54 eV off on average (8% of the insulator's calculated gap), mostly too low. That missed our marks, but beat predicting no change between like cases. Against 36 measured valence offsets at insulators, HSE06 was 0.73 eV off on average (36% of their size), mostly too low. That missed our marks, but beat predicting no change between like cases. HSE06's isotropic hyperfine couplings were a median of 22% from 9 measured ones. That missed our marks, but beat predicting no change between like cases. A 4×4 k-mesh moved r²SCAN's formation energies of seven defects by up to 0.03 eV (about 1%) in a stack on Si that is 12 Å wide, and a Si vacancy's by 0.18 eV (about 5%) in one of 11 Å. The search for forms had one round unless the method says two, and it can miss a lower one, above all in a glass. After one round, a harder search put some charge over 0.1 eV lower in r²SCAN in 18 of 70 random defects, by 0.55 eV on average (19% of those formation energies) and up to 1.3. After two, a third round did so in 8 of 50 others, by 0.47 eV on average (23% of those formation energies) and up to 1.0. A state with fewer than two unpaired electrons had our DFT code's light search for lower electronic states, and its standard one lowered none of 180 such states. In 139 defects, VASP's r²SCAN levels on the same structures differed by 0.02 eV on average (0.8% of the first layer's HSE06 gap). In 73 cases drawn at random, a wider search from another seed found a passivated form over 0.1 eV lower in r²SCAN for 21, by up to 3.44 eV (74% of its binding energy). In 69 cases, VASP's r²SCAN binding energy on the same structures differed by 0.03 eV on average (0.5%).", "notes": ["In HSE06's charge +1 the passivant has left the defect's own atoms, and bonds to Si125.", "In HSE06's charge 0 the passivant has left the defect's own atoms, and bonds to Si125.", "In HSE06's charge −1 the passivant has left the defect's own atoms, and bonds to Si125.", "In HSE06's charge +1 and 0 the named bond is still whole, and another has broken.", "Bare: At a level outside the gap of Si₀.₇₅Ge₀.₂₅, one of the two charges would in time give its carrier to those bands. It stays at the defect here, since this thin cell's gap is wider or its own atoms hold it.", "With the passivant: In charge +1 it lies 0.6 Å into the Si₀.₇₅Ge₀.₂₅ from interface 1, strained Si₀.₇₅Ge₀.₂₅(001) under SiO₂.", "With the passivant: In charge 0 it lies 0.4 Å into the Si₀.₇₅Ge₀.₂₅ from interface 1, strained Si₀.₇₅Ge₀.₂₅(001) under SiO₂.", "With the passivant: In charge −1 it lies 0.4 Å into the Si₀.₇₅Ge₀.₂₅ from interface 1, strained Si₀.₇₅Ge₀.₂₅(001) under SiO₂."], "conventions": "Edges, levels and orbitals count from each functional's own valence edge of Si₀.₇₅Ge₀.₂₅, where that layer comes nearest to the bare defect. A built-in field makes that edge vary with depth, which moves any energy that changes the charge. A binding energy is what it takes to remove the passivant, and a reaction energy is negative where passivation gives energy off. An energy at an edge or at mid-gap has the Fermi level there in Si₀.₇₅Ge₀.₂₅, and each defect in its lowest held charge. Atoms keep their numbers in the clean stack, added ones follow those, and z runs across the layers. Each near atom is at its periodic image nearest the defect, so a bond may cross the cell's edge. An IAO charge is an atom's charge in our DFT code's intrinsic atomic orbitals.", "band_edges_eV": {"HSE06": {"Si₀.₇₅Ge₀.₂₅": {"valence": 0.0, "conduction": 0.91}, "amorphous SiO₂": {"valence": -3.74, "conduction": 3.73}}, "HISS": {"Si₀.₇₅Ge₀.₂₅": {"valence": 0.0, "conduction": 1.17}, "amorphous SiO₂": {"valence": -4.26, "conduction": 4.28}}, "TASK": {"Si₀.₇₅Ge₀.₂₅": {"valence": 0.0, "conduction": 0.84}, "amorphous SiO₂": {"valence": -3.56, "conduction": 4.93}}, "r²SCAN": {"Si₀.₇₅Ge₀.₂₅": {"valence": 0.0, "conduction": 0.57}, "amorphous SiO₂": {"valence": -3.14, "conduction": 3.22}}, "G₀W₀ from HSE06, in the bulk crystal, on HSE06's scale, with no like correction to the defect's levels": {"known_error": "G₀W₀'s edges aren't shown to be better than the hybrids'. It has no vertex terms or vibrations, its gap of Si is 1.41 eV, or 26% over the 1.12 measured at room temperature, and a start from r²SCAN made seven crystals' gaps 6 to 15% narrower.", "Si₀.₇₅Ge₀.₂₅": {"valence": -0.55, "conduction": 0.63}}}, "binding_energy_eV": {"against a free Cl atom": {"with both in charge +1": {"HSE06": 2.69, "HISS": 2.74, "r²SCAN": 2.91}, "with both in charge 0": {"HSE06": 1.49, "HISS": 1.55, "r²SCAN": 1.78}, "at the valence edge": {"HSE06": 1.57, "HISS": 1.72, "r²SCAN": 1.78}, "at mid-gap": {"HSE06": 1.49, "HISS": 1.55, "r²SCAN": 1.87}, "at the conduction edge": {"HSE06": 1.94, "HISS": 1.94, "r²SCAN": 2.15}}}, "reaction_energy_at_mid-gap_eV": {"exchanging atoms with Cl₂ molecules": {"HSE06": -0.18, "HISS": -0.34, "r²SCAN": -0.57}, "from HCl, giving off 1/2 H₂": {"HSE06": 0.8, "HISS": 0.68, "r²SCAN": 0.4}}, "effect on the gap of Si₀.₇₅Ge₀.₂₅": {"bare, it is neutral across the gap; with the passivant, it has a deep level in the gap": ["HSE06", "HISS", "TASK", "r²SCAN"]}, "lowest_held_charges_as_the_Fermi_level_rises_through_that_gap": {"bare": {"HSE06": ["0"], "HISS": ["0"], "TASK": ["0"], "r²SCAN": ["0"]}, "passivated": {"HSE06": ["+1", "0", "−1"], "HISS": ["+1", "0", "−1"], "TASK": ["0", "−1"], "r²SCAN": ["0", "−1"]}}, "charge_transition_levels_eV": {"bare": {"+2/+1, which are never the lowest together in HSE06": {"HSE06": -0.3, "HISS": -0.19, "TASK": -0.76, "r²SCAN": -0.55}, "+2/0": {"HSE06": -0.71, "HISS": -0.61, "TASK": -1.23, "r²SCAN": -0.93}, "+1/0, which are never the lowest together in HSE06": {"HSE06": -1.12, "HISS": -1.02, "TASK": -1.71, "r²SCAN": -1.32}}, "passivated": {"+1/0": {"HSE06": 0.08, "HISS": 0.17, "TASK": -0.3, "r²SCAN": -0.19}, "0/−1": {"HSE06": 0.46, "HISS": 0.78, "TASK": 0.39, "r²SCAN": 0.2}}}, "agreement_of_the_functionals": {"spread_of_the_binding_energy_at_mid-gap": "0.38 eV, or 26% of HSE06's binding energy", "all_give_the_reaction_with_the_elements_one_sign": true}, "bare_at_mid-gap_in_HSE06": [{"charge": "0", "net_spin_moment_mu_B": 0, "atoms": [{"atom": "Si89", "bonds_angstrom": {"O107": 1.637, "Si83": 2.313, "Si104": 2.333, "Si86": 2.338}, "bond_angles_degrees": [101.9, 103.6, 106.2, 111.6, 112.7, 119.8], "iao_charge": 0.47, "iao_charge_in_the_clean_stack": 0.47}, {"atom": "Si104", "bonds_angstrom": {"O196": 1.64, "O144": 1.649, "Si96": 2.308, "Si89": 2.333}, "bond_angles_degrees": [104.4, 107.1, 107.2, 108.5, 109.8, 119.6], "iao_charge": 1.03, "iao_charge_in_the_clean_stack": 1.03}], "distances_across_the_defect_angstrom": {"Si89–Si104": 2.33}, "largest_move_of_a_host_atom_angstrom": {"within 5 Å": 0.0, "beyond": 0.01}, "included_correction_for_periodic_images_eV": 0.0}], "passivated_in_HSE06": [{"charge": "+1", "net_spin_moment_mu_B": 0, "atoms": [{"atom": "Cl209", "bonds_angstrom": {"Si125": 2.062}, "iao_charge": -0.23}, {"atom": "Si89", "bonds_angstrom": {"O107": 1.636, "Si83": 2.317, "Si86": 2.334, "Si104": 2.337}, "bond_angles_degrees": [101.4, 104.0, 107.7, 110.1, 112.6, 119.6], "iao_charge": 0.47, "iao_charge_in_the_clean_stack": 0.47}, {"atom": "Si104", "bonds_angstrom": {"O196": 1.64, "O144": 1.656, "Si96": 2.325, "Si89": 2.337}, "bond_angles_degrees": [98.8, 107.2, 108.8, 110.3, 111.2, 119.7], "iao_charge": 1.04, "iao_charge_in_the_clean_stack": 1.03}, {"atom": "Ge103", "bonds_angstrom": {"Si96": 2.328, "Ge95": 2.401, "Si105": 2.474}, "bond_angles_degrees": [104.2, 120.8, 130.8], "iao_charge": 0.13, "iao_charge_in_the_clean_stack": -0.24}, {"atom": "Si125", "bonds_angstrom": {"O201": 1.598, "O191": 1.619, "O152": 1.621, "Cl209": 2.062}, "bond_angles_degrees": [95.7, 103.2, 111.2, 111.6, 114.4, 118.5], "iao_charge": 1.7, "iao_charge_in_the_clean_stack": 1.51}], "distances_across_the_defect_angstrom": {"Si89–Si104": 2.34}, "new_bonds_angstrom": {"Si125–Cl209": 2.06}, "broken_bonds_angstrom": {"Ge103–Si125": 3.94}, "largest_move_of_a_host_atom_angstrom": {"within 5 Å": 0.98, "beyond": 0.37}, "localised_orbitals": [{"eV": 0.46, "spin": "both", "filling": 0.0, "share_on_the_near_atoms": 0.58, "largest_shares": {"Ge103": 0.41}}], "included_correction_for_periodic_images_eV": 0.04}, {"charge": "0", "net_spin_moment_mu_B": 1, "atoms": [{"atom": "Cl209", "bonds_angstrom": {"Si125": 2.066}, "iao_charge": -0.26}, {"atom": "Si89", "bonds_angstrom": {"O107": 1.638, "Si83": 2.318, "Si104": 2.335, "Si86": 2.339}, "bond_angles_degrees": [101.9, 103.1, 107.2, 110.3, 113.2, 119.8], "iao_charge": 0.47, "iao_charge_in_the_clean_stack": 0.47}, {"atom": "Si104", "bonds_angstrom": {"O196": 1.644, "O144": 1.662, "Si96": 2.317, "Si89": 2.335}, "bond_angles_degrees": [100.4, 107.4, 107.8, 110.3, 111.5, 119.0], "iao_charge": 1.03, "iao_charge_in_the_clean_stack": 1.03}, {"atom": "Ge103", "bonds_angstrom": {"Si96": 2.335, "Ge95": 2.404, "Si105": 2.432}, "bond_angles_degrees": [101.5, 114.4, 120.5], "iao_charge": -0.15, "iao_charge_in_the_clean_stack": -0.24}, {"atom": "Si125", "bonds_angstrom": {"O201": 1.612, "O191": 1.623, "O152": 1.627, "Cl209": 2.066}, "bond_angles_degrees": [96.0, 99.2, 107.4, 115.9, 116.6, 120.9], "iao_charge": 1.68, "iao_charge_in_the_clean_stack": 1.51}], "distances_across_the_defect_angstrom": {"Si89–Si104": 2.33}, "new_bonds_angstrom": {"Si125–Cl209": 2.07}, "broken_bonds_angstrom": {"Ge103–Si125": 3.54}, "largest_move_of_a_host_atom_angstrom": {"within 5 Å": 1.09, "beyond": 0.49}, "hirshfeld_spins": {"Ge103": 0.51}, "hyperfine_couplings_MHz": [{"atom": "Ge103", "isotope": "Ge-73", "isotropic": -116.2, "principal_values": [-172.1, -88.8, -87.8]}, {"atom": "Si87", "isotope": "Si-29", "isotropic": -37.3, "principal_values": [-45.5, -33.9, -32.3]}, {"atom": "Si84", "isotope": "Si-29", "isotropic": -29.6, "principal_values": [-40.7, -24.5, -23.6]}, {"atom": "Cl209", "isotope": "Cl-35", "isotropic": 14.2, "principal_values": [9.5, 9.7, 23.4]}], "included_correction_for_periodic_images_eV": 0.0, "near_atoms_angstrom": {"Si104": [0.07, 0.27, -0.5], "O196": [0.69, -0.62, 0.73], "O144": [-0.94, 1.45, 0.09], "Si96": [-1.05, -1.18, -1.92], "Si131": [1.38, -1.81, 1.6], "Si89": [1.55, 1.28, -2.01], "Si101": [-1.97, 2.65, -0.4], "Cl209": [-1.62, -1.55, 2.51], "Ge103": [-2.53, -2.24, -0.46], "O191": [0.48, -3.18, 1.79], "O107": [2.57, 2.34, -1.3], "O174": [-3.52, 0.43, 1.73], "Si97": [2.33, 3.44, -0.14], "Si105": [-4.03, -0.93, 0.94], "Si86": [0.28, 2.68, -3.38], "Si125": [-0.96, -3.51, 2.46], "Si83": [2.96, -0.04, -3.29], "O152": [-1.84, -4.66, 1.72], "O200": [-4.57, -1.96, 2.1], "Ge95": [-3.63, -3.79, -1.93], "O201": [-0.97, -3.82, 4.04], "Si117": [-4.53, -1.88, 3.73], "O198": [-3.49, -2.94, 4.39]}}, {"charge": "−1", "net_spin_moment_mu_B": 0, "atoms": [{"atom": "Cl209", "bonds_angstrom": {"Si125": 2.275}, "iao_charge": -0.37}, {"atom": "Si89", "bonds_angstrom": {"O107": 1.637, "Si83": 2.315, "Si104": 2.326, "Si86": 2.331}, "bond_angles_degrees": [102.0, 103.1, 106.7, 112.2, 112.8, 118.9], "iao_charge": 0.47, "iao_charge_in_the_clean_stack": 0.47}, {"atom": "Si104", "bonds_angstrom": {"O196": 1.629, "O144": 1.655, "Si96": 2.308, "Si89": 2.326}, "bond_angles_degrees": [105.0, 107.9, 108.2, 110.1, 110.4, 115.1], "iao_charge": 1.03, "iao_charge_in_the_clean_stack": 1.03}], "distances_across_the_defect_angstrom": {"Si89–Si104": 2.33}, "new_bonds_angstrom": {"Si125–Cl209": 2.27}, "largest_move_of_a_host_atom_angstrom": {"within 5 Å": 0.67, "beyond": 0.27}, "localised_orbitals": [{"eV": -2.98, "spin": "both", "filling": 1.0, "share_on_the_near_atoms": 0.42, "largest_shares": {"Cl209": 0.29}}], "included_correction_for_periodic_images_eV": 0.08}], "higher_forms_with_the_passivant": {"charge +1": {"r²SCAN": [{"eV_higher": 0.54, "net_spin_moment_mu_B": 0, "new_bonds_angstrom": {"Ge103–Cl209": 2.5, "Si105–Cl209": 2.13}, "broken_bonds_angstrom": {"Ge103–Si105": 3.8}}, {"eV_higher": 0.63, "net_spin_moment_mu_B": 0, "new_bonds_angstrom": {"Si89–Cl209": 2.23, "Si104–Cl209": 2.15}, "broken_bonds_angstrom": {"Si89–Si104": 3.5}}, {"eV_higher": 0.94, "net_spin_moment_mu_B": 0, "new_bonds_angstrom": {"Si104–Cl209": 2.09}, "broken_bonds_angstrom": {"Si89–Si104": 3.43}}]}, "charge 0": {"r²SCAN": [{"eV_higher": 0.32, "net_spin_moment_mu_B": 1, "new_bonds_angstrom": {"Si100–Cl209": 2.1}, "broken_bonds_angstrom": {"Ge93–Si100": 2.91}}, {"eV_higher": 0.51, "net_spin_moment_mu_B": 1, "new_bonds_angstrom": {"Si105–Cl209": 2.1}, "broken_bonds_angstrom": {"Ge103–Si105": 3.28}}, {"eV_higher": 0.86, "net_spin_moment_mu_B": 1, "new_bonds_angstrom": {"Si89–Si96": 2.45, "Ge103–Si104": 2.6, "Si104–Cl209": 2.18}, "broken_bonds_angstrom": {"Si89–Si104": 3.44, "Si96–Ge103": 3.44}}, {"eV_higher": 0.91, "net_spin_moment_mu_B": 1, "new_bonds_angstrom": {"Si89–Cl209": 2.11}, "broken_bonds_angstrom": {"Si86–Si89": 3.35}}, {"eV_higher": 0.96, "net_spin_moment_mu_B": 1, "new_bonds_angstrom": {"Si104–Cl209": 2.14}, "broken_bonds_angstrom": {"Si89–Si104": 2.95}}, {"eV_higher": 1.1, "net_spin_moment_mu_B": 1, "new_bonds_angstrom": {"Si104–Cl209": 2.2}}]}, "charge −1": {"r²SCAN": [{"eV_higher": 0.05, "net_spin_moment_mu_B": 0, "new_bonds_angstrom": {"Si100–Cl209": 2.25}}, {"eV_higher": 0.49, "net_spin_moment_mu_B": 0, "new_bonds_angstrom": {"Si89–Si96": 2.39, "Ge103–Si104": 2.42}, "broken_bonds_angstrom": {"Si89–Si104": 3.47, "Si96–Ge103": 3.69}}]}}, "run_times": ["r²SCAN relaxation in our DFT code, 16 runs (208 atoms): 37 to 334 s each on 16 vCPUs (AMD EPYC, Intel Xeon).", "search of the defect's forms with the learned potential PET-MAD, 4 runs (208 to 209 atoms): 306 to 337 s each on 16 vCPUs (AMD EPYC, Intel Xeon).", "r²SCAN single point with a search for lower states in our DFT code, 7 runs (208 atoms): 97 to 326 s each on 16 vCPUs (AMD EPYC, Intel Xeon).", "r²SCAN rough single points on the proposed forms in our DFT code, 9 runs (208 to 209 atoms): 26 to 119 s each on 16 vCPUs (AMD EPYC, AMD EPYC 9755, Intel Xeon).", "relaxations with a learned potential, and not DFT, 12 runs (208 to 209 atoms): 5 to 15 s each on one shared H100.", "HSE06 relaxation in our DFT code, 2 runs (208 atoms): 221 to 522 s each on 16 vCPUs (AMD EPYC, Intel Xeon).", "HSE06 single point with a search for lower states in our DFT code, 4 runs (208 to 209 atoms): 34 to 36 s each on one H100.", "HSE06 relaxation in our DFT code, 3 runs (208 atoms): 15 to 25 s each on one H200.", "HSE06 single point with a search for lower states in our DFT code, 3 runs (208 atoms): 27 to 33 s each on one H200.", "HISS single point with a search for lower states in our DFT code, 4 runs (208 atoms): 42 to 58 s each on one H200.", "TASK single point with a search for lower states in our DFT code, 4 runs (208 atoms): 90 to 202 s each on 16 vCPUs (AMD EPYC, Intel Xeon).", "r²SCAN relaxation in our DFT code, 33 runs (208 to 209 atoms): 11 to 28 s each on one H100.", "r²SCAN single point with a search for lower states in our DFT code, 4 runs (209 atoms): 11 to 17 s each on one H100.", "HSE06 relaxation in our DFT code, 5 runs (209 atoms): 17 to 24 s each on one H100.", "HISS single point with a search for lower states in our DFT code, 3 runs (209 atoms): 50 to 77 s each on one H100.", "TASK single point with a search for lower states in our DFT code, 3 runs (209 atoms): 11 to 13 s each on one H100."]}